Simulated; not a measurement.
{"formula": "C4H4O4N2", "space_group": "P2_1/c", "property": "infrared spectrum", "method": {"name": "r²SCAN+rVV10, from the harmonic vibrations at Γ and the Born charges, with the response to a field in r²SCAN", "program": "dft", "known_error": "In our tests of r²SCAN on 200 measured infrared and Raman lines of 41 crystals, half of the frequencies were within 1.6% and nine in ten within 7%, soft ones worst, but no intensity was compared with a measurement."}, "notes": ["By symmetry, the optical modes are 21Ag + 21Bg, seen in Raman spectra alone; and 20Au + 19Bu, seen in infrared spectra alone.", "Only a few kinds of bond are examined in naming a mode's motion, so it may also stretch others.", "The lines are at their harmonic, transverse frequencies. Stability away from Γ wasn't calculated. Intensities are areas, averaged over directions and for a mole of the formula as it's written. A relative one has the largest as 100, and is null where symmetry forbids the line. Brackets give the direction of the field that is absorbed. Only the main shares of the kinetic energy are given.", "Harmonic stretches of bonds to H lie several per cent above the real ones.", "The remaining notes are on the crystal's structure and ground state.", "In a crystal of molecules, the gap in r²SCAN+rVV10 was typically 35 to 45% narrower than by G₀W₀ in our tests."], "caution": "The crystal's structure or ground state is in some doubt; see the notes after the results.", "structure": {"cell": {"a": 3.586, "b": 10.123, "c": 7.745, "beta": 100.23}, "sites": [["C", "4e", 0.0485, 0.0562, 0.0557], ["C", "4e", 0.2857, 0.0441, 0.2096], ["H", "4e", 0.0684, 0.6524, 0.4856], ["H", "4e", 0.4195, 0.5456, 0.7653], ["O", "4e", 0.2448, 0.2338, 0.771], ["O", "4e", 0.3595, 0.6436, 0.0535], ["N", "4e", 0.3939, 0.1592, 0.3155]], "relaxed_in": "r²SCAN+rVV10", "starting_structure": "a measured one from the Crystallography Open Database"}, "values": {"infrared_active_lines": 39, "strongest_line_cm-1": 1345, "its_intensity_km_per_mol": 1122, "total_intensity_km_per_mol": 4262, "highest_polar_longitudinal_frequency_cm-1": 3229, "lines": [{"frequency_cm-1": 47, "symmetry": "Ag", "relative_intensity": null, "raman_active": true, "kinetic_energy": "O 72%, N 20%", "motion": "turns C₄H₄O₄N₂ groups"}, {"frequency_cm-1": 58, "symmetry": "Bg", "relative_intensity": null, "raman_active": true, "kinetic_energy": "O 70%, N 21%", "motion": "turns C₄H₄O₄N₂ groups"}, {"frequency_cm-1": 63, "symmetry": "Au (∥ b)", "relative_intensity": 0, "raman_active": false, "kinetic_energy": "O 48%, C 32%, N 18%", "motion": "shifts C₄H₄O₄N₂ groups"}, {"frequency_cm-1": 68, "symmetry": "Ag", "relative_intensity": null, "raman_active": true, "kinetic_energy": "O 75%, N 19%", "motion": "turns C₄H₄O₄N₂ groups"}, {"frequency_cm-1": 73, "symmetry": "Au (∥ b)", "relative_intensity": 0, "raman_active": false, "kinetic_energy": "O 48%, C 31%, N 17%", "motion": "shifts C₄H₄O₄N₂ groups"}, {"frequency_cm-1": 78, "symmetry": "Bu (⊥ b)", "relative_intensity": 0, "raman_active": false, "kinetic_energy": "O 69%, C 17%", "motion": "bends C₄H₄O₄N₂ groups"}, {"frequency_cm-1": 96, "symmetry": "Bg", "relative_intensity": null, "raman_active": true, "kinetic_energy": "O 67%, N 22%", "motion": "turns C₄H₄O₄N₂ groups"}, {"frequency_cm-1": 99, "symmetry": "Au (∥ b)", "relative_intensity": 0, "raman_active": false, "kinetic_energy": "O 50%, C 44%", "motion": "bends C₄H₄O₄N₂ groups"}, {"frequency_cm-1": 114, "symmetry": "Au (∥ b)", "relative_intensity": 1, "raman_active": false, "kinetic_energy": "O 62%, C 31%", "motion": "bends C₄H₄O₄N₂ groups"}, {"frequency_cm-1": 119, "symmetry": "Bu (⊥ b)", "relative_intensity": 2, "raman_active": false, "kinetic_energy": "O 45%, C 43%", "motion": "bends C₄H₄O₄N₂ groups"}, {"frequency_cm-1": 138, "symmetry": "Ag", "relative_intensity": null, "raman_active": true, "kinetic_energy": "O 62%, C 23%", "motion": "turns C₄H₄O₄N₂ groups"}, {"frequency_cm-1": 139, "symmetry": "Bg", "relative_intensity": null, "raman_active": true, "kinetic_energy": "O 98%", "motion": "turns C₄H₄O₄N₂ groups"}, {"frequency_cm-1": 139, "symmetry": "Bu (⊥ b)", "relative_intensity": 4, "raman_active": false, "kinetic_energy": "C 48%, O 47%", "motion": "bends C₄H₄O₄N₂ groups"}, {"frequency_cm-1": 143, "symmetry": "Au (∥ b)", "relative_intensity": 0, "raman_active": false, "kinetic_energy": "O 70%, C 26%", "motion": "bends C₄H₄O₄N₂ groups"}, {"frequency_cm-1": 147, "symmetry": "Bu (⊥ b)", "relative_intensity": 2, "raman_active": false, "kinetic_energy": "O 74%, C 23%", "motion": "bends C₄H₄O₄N₂ groups"}, {"frequency_cm-1": 173, "symmetry": "Ag", "relative_intensity": null, "raman_active": true, "kinetic_energy": "C 43%, O 41%", "motion": "bends C₄H₄O₄N₂ groups"}, {"frequency_cm-1": 182, "symmetry": "Bg", "relative_intensity": null, "raman_active": true, "kinetic_energy": "C 55%, H 23%, O 21%", "motion": "bends C₄H₄O₄N₂ groups"}, {"frequency_cm-1": 229, "symmetry": "Ag", "relative_intensity": null, "raman_active": true, "kinetic_energy": "O 66%, C 20%", "motion": "bends C₄H₄O₄N₂ groups"}, {"frequency_cm-1": 238, "symmetry": "Bg", "relative_intensity": null, "raman_active": true, "kinetic_energy": "O 63%, C 21%", "motion": "bends C₄H₄O₄N₂ groups"}, {"frequency_cm-1": 278, "symmetry": "Au (∥ b)", "relative_intensity": 0, "raman_active": false, "kinetic_energy": "C 62%, H 27%", "motion": "bends C₄H₄O₄N₂ groups"}, {"frequency_cm-1": 278, "symmetry": "Bu (⊥ b)", "relative_intensity": 1, "raman_active": false, "kinetic_energy": "C 64%, H 27%", "motion": "bends C₄H₄O₄N₂ groups"}, {"frequency_cm-1": 309, "symmetry": "Ag", "relative_intensity": null, "raman_active": true, "kinetic_energy": "O 52%, C 27%", "motion": "bends C₄H₄O₄N₂ groups"}, {"frequency_cm-1": 315, "symmetry": "Bg", "relative_intensity": null, "raman_active": true, "kinetic_energy": "O 50%, C 29%", "motion": "bends C₄H₄O₄N₂ groups"}, {"frequency_cm-1": 352, "symmetry": "Bg", "relative_intensity": null, "raman_active": true, "kinetic_energy": "C 56%, H 31%", "motion": "bends C₄H₄O₄N₂ groups"}, {"frequency_cm-1": 360, "symmetry": "Ag", "relative_intensity": null, "raman_active": true, "kinetic_energy": "C 57%, H 31%", "motion": "bends C₄H₄O₄N₂ groups"}, {"frequency_cm-1": 411, "symmetry": "Au (∥ b)", "relative_intensity": 0, "raman_active": false, "kinetic_energy": "O 44%, C 40%", "motion": "bends C₄H₄O₄N₂ groups"}, {"frequency_cm-1": 415, "symmetry": "Bu (⊥ b)", "relative_intensity": 0, "raman_active": false, "kinetic_energy": "O 47%, C 38%", "motion": "bends C₄H₄O₄N₂ groups"}, {"frequency_cm-1": 563, "symmetry": "Ag", "relative_intensity": null, "raman_active": true, "kinetic_energy": "C 41%, O 37%", "motion": "bends C₄H₄O₄N₂ groups"}, {"frequency_cm-1": 564, "symmetry": "Bg", "relative_intensity": null, "raman_active": true, "kinetic_energy": "C 40%, O 37%", "motion": "bends C₄H₄O₄N₂ groups"}, {"frequency_cm-1": 579, "symmetry": "Bu (⊥ b)", "relative_intensity": 2, "raman_active": false, "kinetic_energy": "O 45%, C 42%", "motion": "bends C₄H₄O₄N₂ groups"}, {"frequency_cm-1": 579, "symmetry": "Au (∥ b)", "relative_intensity": 0, "raman_active": false, "kinetic_energy": "O 45%, C 42%", "motion": "bends C₄H₄O₄N₂ groups"}, {"frequency_cm-1": 694, "symmetry": "Bu (⊥ b)", "relative_intensity": 1, "raman_active": false, "kinetic_energy": "N 56%, H 27%", "motion": "bends C₄H₄O₄N₂ groups"}, {"frequency_cm-1": 699, "symmetry": "Au (∥ b)", "relative_intensity": 0, "raman_active": false, "kinetic_energy": "N 56%, H 26%", "motion": "bends C₄H₄O₄N₂ groups"}, {"frequency_cm-1": 751, "symmetry": "Ag", "relative_intensity": null, "raman_active": true, "kinetic_energy": "O 47%, C 26%, N 22%", "motion": "bends C₄H₄O₄N₂ groups"}, {"frequency_cm-1": 752, "symmetry": "Bg", "relative_intensity": null, "raman_active": true, "kinetic_energy": "N 63%, O 15%", "motion": "bends C₄H₄O₄N₂ groups"}, {"frequency_cm-1": 754, "symmetry": "Ag", "relative_intensity": null, "raman_active": true, "kinetic_energy": "N 55%, O 23%, C 16%", "motion": "bends C₄H₄O₄N₂ groups"}, {"frequency_cm-1": 758, "symmetry": "Bg", "relative_intensity": null, "raman_active": true, "kinetic_energy": "O 54%, C 29%", "motion": "bends C₄H₄O₄N₂ groups"}, {"frequency_cm-1": 759, "symmetry": "Au (∥ b)", "relative_intensity": 6, "raman_active": false, "kinetic_energy": "O 44%, C 34%", "motion": "bends C₄H₄O₄N₂ groups"}, {"frequency_cm-1": 762, "symmetry": "Bu (⊥ b)", "relative_intensity": 0, "raman_active": false, "kinetic_energy": "O 43%, C 37%", "motion": "bends C₄H₄O₄N₂ groups"}, {"frequency_cm-1": 874, "symmetry": "Au (∥ b)", "relative_intensity": 0, "raman_active": false, "kinetic_energy": "H 47%, C 35%, N 16%", "motion": "bends C₄H₄O₄N₂ groups"}, {"frequency_cm-1": 877, "symmetry": "Bu (⊥ b)", "relative_intensity": 7, "raman_active": false, "kinetic_energy": "H 47%, C 34%, N 17%", "motion": "bends C₄H₄O₄N₂ groups"}, {"frequency_cm-1": 897, "symmetry": "Ag", "relative_intensity": null, "raman_active": true, "kinetic_energy": "H 60%, C 34%", "motion": "bends C₄H₄O₄N₂ groups"}, {"frequency_cm-1": 899, "symmetry": "Bg", "relative_intensity": null, "raman_active": true, "kinetic_energy": "H 59%, C 34%", "motion": "bends C₄H₄O₄N₂ groups"}, {"frequency_cm-1": 965, "symmetry": "Bu (⊥ b)", "relative_intensity": 22, "raman_active": false, "kinetic_energy": "O 42%, C 35%, N 16%", "motion": "stretches C–N"}, {"frequency_cm-1": 973, "symmetry": "Au (∥ b)", "relative_intensity": 2, "raman_active": false, "kinetic_energy": "O 42%, C 37%, N 15%", "motion": "stretches C–N"}, {"frequency_cm-1": 1000, "symmetry": "Ag", "relative_intensity": null, "raman_active": true, "kinetic_energy": "H 74%, C 25%", "motion": "bends C₄H₄O₄N₂ groups"}, {"frequency_cm-1": 1000, "symmetry": "Bg", "relative_intensity": null, "raman_active": true, "kinetic_energy": "H 73%, C 26%", "motion": "bends C₄H₄O₄N₂ groups"}, {"frequency_cm-1": 1005, "symmetry": "Bg", "relative_intensity": null, "raman_active": true, "kinetic_energy": "C 40%, O 39%", "motion": "stretches C–N"}, {"frequency_cm-1": 1008, "symmetry": "Ag", "relative_intensity": null, "raman_active": true, "kinetic_energy": "C 40%, O 40%", "motion": "stretches C–N"}, {"frequency_cm-1": 1041, "symmetry": "Bu (⊥ b)", "relative_intensity": 13, "raman_active": false, "kinetic_energy": "H 91%", "motion": "bends C₄H₄O₄N₂ groups"}, {"frequency_cm-1": 1042, "symmetry": "Au (∥ b)", "relative_intensity": 0, "raman_active": false, "kinetic_energy": "H 91%", "motion": "bends C₄H₄O₄N₂ groups"}, {"frequency_cm-1": 1196, "symmetry": "Bg", "relative_intensity": null, "raman_active": true, "kinetic_energy": "C 59%, H 38%", "motion": "stretches C–C"}, {"frequency_cm-1": 1197, "symmetry": "Ag", "relative_intensity": null, "raman_active": true, "kinetic_energy": "C 61%, H 37%", "motion": "stretches C–C"}, {"frequency_cm-1": 1220, "symmetry": "Au (∥ b)", "relative_intensity": 7, "raman_active": false, "kinetic_energy": "H 85%", "motion": "bends C₄H₄O₄N₂ groups"}, {"frequency_cm-1": 1221, "symmetry": "Bu (⊥ b)", "relative_intensity": 0, "raman_active": false, "kinetic_energy": "H 86%", "motion": "bends C₄H₄O₄N₂ groups"}, {"frequency_cm-1": 1292, "symmetry": "Ag", "relative_intensity": null, "raman_active": true, "kinetic_energy": "H 68%, C 24%", "motion": "bends C₄H₄O₄N₂ groups"}, {"frequency_cm-1": 1299, "symmetry": "Bg", "relative_intensity": null, "raman_active": true, "kinetic_energy": "H 69%, C 27%", "motion": "bends C₄H₄O₄N₂ groups"}, {"frequency_cm-1": 1312, "symmetry": "Ag", "relative_intensity": null, "raman_active": true, "kinetic_energy": "H 46%, C 41%"}, {"frequency_cm-1": 1314, "symmetry": "Au (∥ b)", "relative_intensity": 28, "raman_active": false, "kinetic_energy": "H 50%, N 18%, C 16%", "motion": "bends C₄H₄O₄N₂ groups"}, {"frequency_cm-1": 1318, "symmetry": "Bu (⊥ b)", "relative_intensity": 8, "raman_active": false, "kinetic_energy": "H 73%, C 23%", "motion": "bends C₄H₄O₄N₂ groups"}, {"frequency_cm-1": 1329, "symmetry": "Bg", "relative_intensity": null, "raman_active": true, "kinetic_energy": "H 56%, C 42%", "motion": "bends C₄H₄O₄N₂ groups"}, {"frequency_cm-1": 1341, "symmetry": "Au (∥ b)", "relative_intensity": 32, "raman_active": false, "kinetic_energy": "N 38%, O 27%, H 26%", "motion": "stretches N–O symmetrically"}, {"frequency_cm-1": 1345, "symmetry": "Bu (⊥ b)", "relative_intensity": 100, "raman_active": false, "kinetic_energy": "N 53%, O 41%", "motion": "stretches N–O symmetrically"}, {"frequency_cm-1": 1361, "symmetry": "Ag", "relative_intensity": null, "raman_active": true, "kinetic_energy": "N 50%, O 34%", "motion": "stretches N–O symmetrically"}, {"frequency_cm-1": 1373, "symmetry": "Bg", "relative_intensity": null, "raman_active": true, "kinetic_energy": "N 56%, O 37%", "motion": "stretches N–O symmetrically"}, {"frequency_cm-1": 1489, "symmetry": "Bu (⊥ b)", "relative_intensity": 53, "raman_active": false, "kinetic_energy": "N 65%, O 30%", "motion": "stretches N–O antisymmetrically"}, {"frequency_cm-1": 1517, "symmetry": "Au (∥ b)", "relative_intensity": 34, "raman_active": false, "kinetic_energy": "N 59%, O 29%", "motion": "stretches N–O antisymmetrically"}, {"frequency_cm-1": 1519, "symmetry": "Ag", "relative_intensity": null, "raman_active": true, "kinetic_energy": "N 61%, O 26%", "motion": "stretches N–O antisymmetrically"}, {"frequency_cm-1": 1544, "symmetry": "Bg", "relative_intensity": null, "raman_active": true, "kinetic_energy": "N 61%, O 29%", "motion": "stretches N–O antisymmetrically"}, {"frequency_cm-1": 1620, "symmetry": "Bu (⊥ b)", "relative_intensity": 11, "raman_active": false, "kinetic_energy": "C 85%", "motion": "stretches C–C"}, {"frequency_cm-1": 1625, "symmetry": "Au (∥ b)", "relative_intensity": 0, "raman_active": false, "kinetic_energy": "C 78%", "motion": "stretches C–C"}, {"frequency_cm-1": 1659, "symmetry": "Ag", "relative_intensity": null, "raman_active": true, "kinetic_energy": "C 81%", "motion": "stretches C–C antisymmetrically"}, {"frequency_cm-1": 1663, "symmetry": "Bg", "relative_intensity": null, "raman_active": true, "kinetic_energy": "C 77%", "motion": "stretches C–C antisymmetrically"}, {"frequency_cm-1": 3156, "symmetry": "Ag", "relative_intensity": null, "raman_active": true, "kinetic_energy": "H 91%", "motion": "stretches C–H"}, {"frequency_cm-1": 3158, "symmetry": "Bg", "relative_intensity": null, "raman_active": true, "kinetic_energy": "H 91%", "motion": "stretches C–H"}, {"frequency_cm-1": 3165, "symmetry": "Bu (⊥ b)", "relative_intensity": 8, "raman_active": false, "kinetic_energy": "H 92%", "motion": "stretches C–H"}, {"frequency_cm-1": 3165, "symmetry": "Au (∥ b)", "relative_intensity": 11, "raman_active": false, "kinetic_energy": "H 92%", "motion": "stretches C–H"}, {"frequency_cm-1": 3226, "symmetry": "Au (∥ b)", "relative_intensity": 7, "raman_active": false, "kinetic_energy": "H 91%", "motion": "stretches C–H"}, {"frequency_cm-1": 3227, "symmetry": "Bu (⊥ b)", "relative_intensity": 16, "raman_active": false, "kinetic_energy": "H 91%", "motion": "stretches C–H"}, {"frequency_cm-1": 3227, "symmetry": "Ag", "relative_intensity": null, "raman_active": true, "kinetic_energy": "H 91%", "motion": "stretches C–H"}, {"frequency_cm-1": 3229, "symmetry": "Bg", "relative_intensity": null, "raman_active": true, "kinetic_energy": "H 91%", "motion": "stretches C–H"}]}, "ground_state": {"method": "r²SCAN+rVV10", "program": "dft", "energy_above_hull_meV_per_atom": 704, "magnetic_order": "none"}, "notes_on_the_results": {"notes": ["The Born charges, as means over directions and each element's atoms, are −0.11 for C, 0.22 for H, −1.02 for O and 1.83 for N. A line's dipole needn't follow from the mean Born charges, since their principal values run from −1.29 to 0.46 for C, from −2.07 to −0.35 for O and from 0.27 to 3.20 for N.", "The remaining notes are on the crystal's structure and ground state.", "Its volume ends 10% smaller and its cell's a ends 6% shorter than in the measured structure from which it began. The calculation leaves out thermal and zero-point expansion."]}, "run_times": {"this_property": ["r²SCAN+rVV10 finite-difference Γ-point phonons with their ground state (28 atoms, 60 k-points): 4.5 min on 16 vCPUs (Intel Xeon).", "r²SCAN DFPT permittivity and Born charges with their ground state (28 atoms, 60 k-points, further k-points of its own for the field's response): 16 s on 16 vCPUs (Intel Xeon).", "Together these used 76 vCPU-minutes."]}}